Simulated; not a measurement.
{"formula": "Li2C2N8·2H2O", "space_group": "P-1", "property": "Bader charges", "method": {"name": "r²SCAN+rVV10, with Bader's analysis of the density", "program": "our DFT code", "known_error": "In our tests on over 100 crystals, our DFT code's and VASP's mean charges of an element differed by 0.01 e in the median, and by about 0.3 e at most, in perchlorates, where our DFT code's match a calculation with all the electrons."}, "notes": ["Sites are numbered by element in the order of the structure's list, and are given only where an element's atoms differ by 0.05 e or more.", "A Bader charge is not an oxidation state: in a salt it's usually smaller, and in an alloy it also counts how the atoms share the space.", "Our own script averages the atoms' charges, and gives any maximum of the density on a bond between two like atoms of a non-metal or metalloid to those atoms.", "The remaining notes are on the crystal's structure and ground state.", "The gap in r²SCAN+rVV10 is typically 20 to 30% too narrow, by our tests."], "values": {"mean_charges_e": {"Li": 0.9, "C": 1.06, "O": -1.34, "N": -0.47, "H": 0.63}, "charges_of_unlike_sites_e": {"N1": -0.77, "N2": -0.21, "N3": -0.74, "N4": -0.17}, "mean_basin_volumes_Å3": {"Li": 3.2, "C": 6.1, "O": 19.9, "N": 13.3, "H": 1.8}}, "structure": {"cell": {"a": 3.322, "b": 7.319, "c": 7.391, "alpha": 83.17, "beta": 87.87, "gamma": 80.76}, "sites": [["Li", "2i", 0.0634, 0.133, 0.2806], ["C", "2i", 0.0447, 0.5784, 0.4377], ["O", "2i", 0.4629, 0.7709, 0.8414], ["N", "2i", -0.0026, 0.7542, 0.4775], ["N", "2i", 0.1125, 0.8517, 0.3259], ["N", "2i", 0.1874, 0.5664, 0.2673], ["N", "2i", 0.2259, 0.7398, 0.2015], ["H", "2i", 0.4027, 0.7683, 0.9742], ["H", "2i", 0.4324, 0.3597, 0.1799]], "relaxed_in": "r²SCAN+rVV10", "starting_structure": "a calculated one from the Materials Cloud three-dimensional crystals database, as copied in the data set Massive Atomic Diversity"}, "ground_state": {"method": "r²SCAN+rVV10", "program": "our DFT code", "energy_above_hull_meV_per_atom": 181, "magnetic_order": "none"}, "notes_on_the_results": {"notes": ["The basins leave out 2% of the cell, where the density is under 0.001 electrons per bohr³."]}, "run_times": {"this_property": ["Our DFT code, r²SCAN+rVV10 single point with Bader charges (18 atoms, 240 k-points): 12 s on 16 vCPUs (AMD EPYC)."]}}